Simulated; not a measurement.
{"formula": "Y3ScC2S2", "space_group": "P3m1", "property": "elastic stiffness", "method": {"name": "r²SCAN, from the stresses under strains of about 1% with the atoms relaxed, at 0 K", "program": "dft", "known_error": "In our tests of r²SCAN on semiconductors and insulators without moments, the bulk modulus was typically 6% from the measured one (167 crystals), and the shear modulus 4%, mostly too high (57). The strained cells have tetrahedra with Blöchl's correction."}, "notes": ["The constants are the independent ones, in Voigt's notation, with x along a and y in the plane of a and b.", "The first three moduli are a polycrystal's, as Hill's means of Reuss's and Voigt's bounds, and they give the sound speeds and the Debye temperature. The hydrostatic bulk modulus is a single crystal's, in the limit of zero pressure. The minimum conductivity is Cahill's estimate of what vibrations alone would carry in the same solid fully disordered, at high temperature, and isn't the crystal's.", "An elastically stable crystal can still have unstable vibrations."], "caution": "The crystal's structure or ground state is in some doubt; see the notes after the results.", "structure": {"cell": {"a": 3.648, "c": 12.659}, "sites": [["Y", "1a", 0, 0, 0], ["Y", "1a", 0, 0, 0.2998], ["Y", "1b", "1/3", "2/3", 0.5133], ["Sc", "1b", "1/3", "2/3", 0.7992], ["C", "1c", "2/3", "1/3", 0.4068], ["C", "1c", "2/3", "1/3", 0.8945], ["S", "1a", 0, 0, 0.6643], ["S", "1b", "1/3", "2/3", 0.1502]], "relaxed_in": "r²SCAN", "starting_structure": "a calculated one from the Open Quantum Materials Database"}, "values": {"bulk_modulus_GPa": 115, "shear_modulus_GPa": 79.2, "young_modulus_GPa": 193, "poisson_ratio": 0.22, "elastically_stable": true, "elastic_constants_GPa": {"C11": 219, "C12": 67.9, "C13": 53.9, "C33": 248, "C44": 76.5, "C14": 6.4}, "density_g_per_cm3": 4.55, "hydrostatic_bulk_modulus_GPa": 115, "bulk_modulus_bounds_GPa": [115, 115], "shear_modulus_bounds_GPa": [78.7, 79.7], "universal_anisotropy_index": 0.07, "bulk_over_shear_modulus": 1.45, "young_moduli_along_x_y_z_GPa": [191, 191, 227], "linear_compressibilities_along_x_y_z_per_TPa": [2.97, 2.97, 2.75], "longitudinal_sound_speed_km_per_s": 6.97, "transverse_sound_speed_km_per_s": 4.17, "mean_sound_speed_km_per_s": 4.62, "debye_temperature_K": 522, "minimum_lattice_thermal_conductivity_W_per_m_K": 1.2}, "ground_state": {"method": "r²SCAN", "program": "dft", "energy_above_hull_meV_per_atom": 49, "magnetic_order": "none"}, "notes_on_the_results": {"notes": ["The remaining notes are on the crystal's structure and ground state.", "In r²SCAN, a gap as narrow as this crystal's is often half the real one, or less."]}, "run_times": {"this_property": ["r²SCAN relaxation in a fixed cell for the elastic constants, 4 runs (8 atoms, 2,166 k-points): from 29 s to 44 s (both of those: 5 steps) on 16 vCPUs (AMD EPYC), summing to 2.4 min."]}}